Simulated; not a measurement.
{"formula": "NdGaO3", "space_group": "Pnma", "property": "the electronic and static permittivities, Born charges and optical vibrations at Γ", "method": {"name": "the dielectric response, starting from the crystal as relaxed in revPBE+D3", "program": "our DFT code", "run_in": "revPBE+D3", "as_run": ["Our DFT code calculated the response to a field and the vibrations at Γ by perturbation theory in revPBE+D3, for the relaxed crystal."], "by_quantity": ["birefringence: revPBE+D3, of the electrons alone, at long wavelengths; in size", "refractive index: revPBE+D3, of the electrons alone, at long wavelengths"], "in_general": "Perturbation theory gives the electronic permittivity and, except in most magnets, the Born charges. Where it can't take the ground state's functional, another stands in. Harmonic vibrations give the ions' part. Against measurements, r²SCAN's electronic permittivity was typically 5% off (HSE06's 2%), at worst 31% high or 66% low, and the top frequency 3%. Across 120 crystals, r²SCAN's static permittivity was typically 4% off below 20, and 21% above. Our DFT code gives the electrons' response and force constants. A repeat uses VASP. Our own scripts take slopes where runs give only forces or Berry phases, impose symmetry and sum rules, find the modes, and apply Gonze and Lee's formulas.", "caveats": ["Our PAW files hold the 4f electrons of Nd in the core, as those of a trivalent ion, so its 4f moments and levels are left out unless a method treats that shell by name."]}, "notes": ["Our DFT code calculated the response to a field and the vibrations at Γ by perturbation theory in revPBE+D3, for the relaxed crystal."], "values": {"electronic_permittivity": 4.82, "static_permittivity": 21.0, "refractive_index": 2.196, "birefringence": 0.04, "lowest_optical_vibration_at_Γ_in_cm⁻¹": 93, "highest_vibration_at_Γ_without_the_longitudinal_shift_in_cm⁻¹": 661, "highest_vibration_at_Γ_with_the_longitudinal_shift_in_cm⁻¹": 661}, "structure": {"cell": {"a": 5.57, "b": 7.758, "c": 5.444}, "sites": [["Nd", "4c", 0.0502, 0.25, 0.4875], ["Ga", "4a", 0, 0, 0], ["O", "4c", 0.4797, 0.25, 0.5857], ["O", "8d", 0.2077, 0.5457, 0.7084]], "relaxed_in": "revPBE+D3", "starting_structure": "a measured one from the Crystallography Open Database"}, "notes_on_the_results": {"notes": ["Electronic permittivity ε∞, with the ions held: 4.82 along a, 4.73 along b and 4.91 along c, with a mean of 4.82. Well below the gap and above the vibrations, the mean gives a refractive index of 2.196, and the birefringence is 0.040.", "Born charges in e, as means over directions: Nd +4.07, Ga +3.37, O1 −2.48 (principal values −2.72, −2.69 and −2.04), O2 −2.48 (principal values −2.80, −2.40 and −2.23).", "Static permittivity, with the ions free and the cell held: 20.9 along a, 20.4 along b and 21.7 along c, with a mean of 21.0. Of the 16.2 that the ions add to the mean, 2.23 comes from the vibration at 278 cm⁻¹ (kinetic energy 70% O and 25% Ga), 2.10 from that at 256 cm⁻¹ (54% Ga and 46% O) and 1.59 from that at 270 cm⁻¹ (57% O and 38% Ga). The lowest vibration that adds 0.1 or more is at 114 cm⁻¹ (75% Nd and 22% Ga), and adds 0.13. The polar vibrations' mean frequency, weighted by what each adds and taken over inverse squares, is 238 cm⁻¹.", "Optical vibrations at Γ, without the longitudinal shift, run from 93 to 661 cm⁻¹, and number 57. The lowest one's kinetic energy is 86% Nd, and the highest one's 100% O. With the field that a long polar wave brings, the polar vibrations reach 622 cm⁻¹ at most, so the highest frequency is still the 661 of one that isn't polar."]}, "run_times": {"this_calculation": ["Our DFT code, revPBE+D3 DFPT Γ-point phonons, permittivity and Born charges with their ground state (20 atoms, 36 k-points, 144-point k-mesh for the field's response in a reduced basis): 2.0 min on 16 vCPUs (AMD EPYC)."]}}